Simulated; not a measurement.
{"formula": "RbU(SO4)2", "space_group": "P6_3/mmc", "property": "a calculation that gave no result", "of": {"calculation": "a slab", "settings": {"faces": 3, "most_electrons": 3000, "hybrid_electrons": 1650, "states": true, "thickness": 12, "hybrid": true}, "face": "(1 1 -2 2)"}, "method": {"name": "a slab, for the crystal as relaxed in r²SCAN+U (U = 1 eV on uranium)", "program": "dft"}, "notes": ["The remaining notes are on the crystal's structure and ground state.", "A real form can lie above another if it is made at high pressure or temperature. DFT can also misrank two forms, as r²SCAN puts rutile above anatase, and hcp Co above bcc.", "The ground state's moments on uranium are the spins alone, without the orbital moments that spin–orbit coupling brings. The real moments on uranium, and their order, may be quite different, or they may vanish.", "In our tests on UO₂, CeO₂ and CeF₃, the gap in r²SCAN+U was about 1 to 3 eV too narrow (against the measured gaps in Chen and Kaltsoyannis, J. Phys. Chem. C 126, 11426, 2022; Lukens et al., Chemical Science, 2023; and Itoh et al., Journal of Luminescence, 2009).", "With spin–orbit coupling a gap in r²SCAN+U is usually too narrow, so it needn't be nearer the real one than the gap without.", "r²SCAN+U can choose the wrong magnetic order, or give one to a crystal that really has none."], "caution": "The crystal's structure or ground state is in some doubt; see the notes after the results.", "structure": {"cell": {"a": 5.325, "c": 14.1}, "sites": [["Rb", "2c", "1/3", "2/3", 0.25], ["U", "2a", 0, 0, 0], ["S", "4f", "1/3", "2/3", 0.5967], ["O", "4f", "1/3", "2/3", 0.009], ["O", "12k", 0.1819, 0.3638, 0.6312]], "relaxed_in": "r²SCAN+U (U = 1 eV on uranium)", "starting_structure": "a measured one from the Crystallography Open Database"}, "ground_state": {"method": "r²SCAN+U", "program": "dft", "energy_above_hull_meV_per_atom": 27, "magnetic_order": "ferromagnetic", "kind_of_order_is_decided_in_this_method": false}, "notes_on_the_results": {"notes": ["The slab of (1 1 -2 2) gave no values. A run needed more time or memory than it was given.", "The remaining notes are on the crystal's structure and ground state.", "Another structure of this formula, in space group P6_3/mmc too, with much the same sites, lies 6 meV per atom below the crystal.", "The magnetic order is undecided, since the lowest states are too close to rank with confidence.", "The gap depends on the order: in r²SCAN+U and on the same k-points, another state, with opposed spins and no net moment, has a gap that is 0.07 eV wider."]}, "run_times": {"this_calculation": ["The learned potential PET-OMat, first guess at the structure, which DFT may not use (24 atoms): 10 s on 4 vCPUs (Intel Xeon).", "The learned potential PET-OMat, screening and relaxations of candidate slabs, 5 runs: from 10 s (at most 96 atoms) to 13 min (at most 96 atoms, 8 faces) on 16 vCPUs, summing to 33 min.", "r²SCAN+U relaxation in a fixed cell, with its SCF unconverged, 6 runs (4 k-points, spin-polarised, cell with vacuum): from 25 min (120 atoms) to 54 min (144 atoms) on 32 vCPUs (Intel Xeon), summing to 4.2 h.", "r²SCAN+U relaxation in a fixed cell, out of memory, 3 runs (4 k-points, spin-polarised, cell with vacuum): from 10 s (120 atoms) to 18 s (144 atoms) on 32 vCPUs (Intel Xeon), summing to 45 s.", "r²SCAN+U single point, with its SCF unconverged, 4 runs (144 atoms, 8 k-points, spin-polarised, cell with vacuum): 64 to 95 min each on 32 vCPUs, summing to 5.5 h.", "r²SCAN+U single point, out of memory, 2 runs (144 atoms, 8 k-points, spin-polarised, cell with vacuum): 19 to 21 s each on 32 vCPUs (Intel Xeon).", "r²SCAN+U single point with band energies (24 atoms, 32 k-points, bands at 1 k-point, spin-polarised): 56 s on 4 vCPUs (Intel Xeon).", "HSE06 single point with band energies, 2 runs (24 atoms, 32 k-points, bands at 2 k-points, spin-polarised): 2.4 to 5.0 min each on 16 vCPUs (Intel Xeon).", "PBEsol+U single point, 6 runs (24 atoms, 9 k-points, spin-polarised): 8 to 87 s each on 4 vCPUs (AMD EPYC), summing to 4.0 min.", "PBEsol+U search for the lowest filling of the orbitals (24 atoms, 9 k-points, spin-polarised, light settings): 2.5 min on 4 vCPUs (AMD EPYC).", "Together these used 323 vCPU-hours."]}}